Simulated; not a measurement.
{"formula": "ScFeGe", "space_group": "P4/nmm", "property": "altermagnetism and spin splitting", "method": {"name": "r²SCAN", "program": "dft", "known_error": "Its classing of a given order agreed with a second analysis for all 137 antiferromagnets in our tests, so it is as sure as the calculated order and structure."}, "notes": ["These values belong to the calculated collinear order, which may well not be the real one, and another order would have others.", "The remaining notes are on the crystal's structure and ground state.", "r²SCAN puts the magnetic metals Cr, Fe and Co too low in energy beside many of their compounds, so one that has been made can seem unstable, most of all where that element is among its competing phases.", "r²SCAN can give a metal moments that are too large, or that the real one lacks, and can choose the wrong order."], "caution": "The crystal's structure or ground state is in some doubt; see the notes after the results.", "values": {"is_altermagnet": false, "largest_spin_moment_within_a_sphere_μB": 2.87}, "measured": ["Measured on ScFeGe (hexagonal Fe2P-type, P-62m): ordered moment 0.53 μB (single crystal, for Fe, 4 K, single-crystal neutron diffraction).", "Measured on ScFeGe (P-62m): ordered moment 0.53 μB (for Fe, at 4 K, by neutron diffraction, on a single crystal)."], "structure": {"origin_choice": 2, "cell": {"a": 3.808, "c": 6.876}, "sites": [["Sc", "2c", 0.25, 0.25, 0.3349], ["Fe", "2a", 0.75, 0.25, 0], ["Ge", "2c", 0.25, 0.25, 0.7507]], "relaxed_in": "r²SCAN", "starting_structure": "a calculated one from the Alexandria database"}, "ground_state": {"method": "r²SCAN", "program": "dft", "energy_above_hull_meV_per_atom": 4, "magnetic_order": "antiferromagnetic", "kind_of_order_is_decided_in_this_method": false}, "notes_on_the_results": {"notes": ["In the calculated order, spins are parallel out to 6.02 Å, and opposed in half of the Fe–Fe pairs at 6.88 Å and in half at 7.38 Å. The real crystal's pattern can be another.", "It isn't an altermagnet, since a translation takes one spin's atoms to the other's, which makes the two spins' bands the same at every k-point. None of the orders that were searched is one.", "The remaining notes are on the crystal's structure and ground state.", "The magnetic order is undecided, since the lowest states are too close to rank with confidence."]}}